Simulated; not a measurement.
{"formula": "Cs3NaCr2Br9", "space_group": "P-3m1", "property": "band gap", "method": {"name": "HSE06, without phonons or spin–orbit coupling", "program": "dft", "known_error": "In our tests on 44 magnetic insulators of 3d metals, HSE06 missed the measured gap, mostly an edge of absorption, by 0.7 eV on average, and was usually too wide."}, "notes": ["HSE06 can hold up moments and open a false gap in a compound that is really a metal, as many with one d electron or a mixed valence are.", "The remaining notes are on the crystal's structure and ground state.", "r²SCAN+U+rVV10 can choose the wrong magnetic order, or give one to a crystal that really has none."], "caution": "The crystal's structure or ground state is in some doubt; see the notes after the results.", "values": {"band_gap_eV": 0.4, "gap_type": "direct", "valence_top_at": "L", "conduction_bottom_at": "L", "least_direct_gap_eV": 0.4, "sizes_of_the_largest_moments_within_atomic_spheres_μB": {"Cr": 3.28}}, "structure": {"cell": {"a": 7.563, "c": 9.327}, "sites": [["Cs", "1a", 0, 0, 0], ["Cs", "2d", "1/3", "2/3", 0.3389], ["Na", "1b", 0, 0, 0.5], ["Cr", "2d", "1/3", "2/3", 0.836], ["Br", "3e", 0.5, 0, 0], ["Br", "6i", 0.1741, 0.8259, 0.6825]], "relaxed_in": "r²SCAN+U+rVV10 (U = 1 eV on Cr)", "starting_structure": "a calculated one from the Alexandria database"}, "ground_state": {"method": "r²SCAN+U+rVV10", "program": "dft", "energy_above_hull_meV_per_atom": 28, "band_gap_eV": 0.2, "magnetic_order": "ferromagnetic", "kind_of_order_is_decided_in_this_method": false}, "notes_on_the_results": {"notes": ["Both edges belong to the majority spin.", "The remaining notes are on the crystal's structure and ground state.", "The magnetic order is undecided, since an order that lay near or below parallel spins in rougher runs has no final run on this structure.", "A distortion to a lower symmetry strains the crystal by up to 0.9% and shifts atoms by up to 0.05 Å, which is averaged out in the structure that is given."]}, "run_times": {"this_property": ["HSE06 single point with band energies, 3 runs (15 atoms, 18 k-points, spin-polarised): from 72 s (bands at 7 k-points) to 1.8 min (bands at 11 k-points) on 16 vCPUs (Intel Xeon), summing to 4.5 min.", "PBEsol+U single point, 2 runs (15 atoms, 8 k-points, spin-polarised): 12 to 16 s each on 4 vCPUs (Intel Xeon).", "PBEsol+U search for the lowest filling of the orbitals (15 atoms, 8 k-points, spin-polarised, light settings): 51 s on 4 vCPUs (Intel Xeon).", "Together these used 78 vCPU-minutes."]}}